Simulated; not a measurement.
{"formula": "BaCoCr2O8", "space_group": "C2/m", "property": "refractive index and optical absorption", "method": {"name": "r²SCAN+U by independent particles, moved to HSE06's gap, without excitons, local fields, phonons or spin–orbit coupling", "program": "dft", "known_error": "We have no test on magnets, and in our tests on 54 other crystals with direct gaps over 1.2 eV, it missed the refractive index measured below the gap by 3% on average."}, "notes": ["In a magnet one shift for all transitions is crude, and those within an ion's own shell, which colour many such crystals, are missing.", "The onsets share the error of HSE06's gap. In our tests on 44 magnetic insulators of 3d metals, HSE06 missed the measured gap, mostly an edge of absorption, by 0.7 eV on average, and was usually too wide.", "Coordinates of k are in the reciprocal axes of the conventional cell.", "The remaining notes are on the crystal's structure and ground state.", "In our tests on oxides, the gap in r²SCAN with a U missed measured ones by 0.5 eV on average, and was about as often too wide as too narrow.", "r²SCAN+U can choose the wrong magnetic order, or give one to a crystal that really has none.", "With a U, an order of the d orbitals can distort a crystal far more than it really does."], "caution": "The crystal's structure or ground state is in some doubt; see the notes after the results.", "structure": {"cell": {"a": 9.372, "b": 5.47, "c": 7.195, "beta": 90.48}, "sites": [["Ba", "2a", 0, 0, 0], ["Co", "2c", 0, 0, 0.5], ["Cr", "4i", 0.3352, 0, 0.2502], ["O", "4i", 0.1702, 0, 0.324], ["O", "4i", 0.3311, 0, 0.0237], ["O", "8j", 0.0802, 0.2526, 0.6807]], "relaxed_in": "r²SCAN+U (U = 2.3 eV on Co and 1 eV on Cr)", "starting_structure": "a calculated one from the Alexandria database"}, "values": {"refractive_index_at_long_wavelengths": 2.12, "electronic_permittivity": 4.48, "refractive_index_at_589_nm": 2.25, "refractive_index_at_589_nm_by_polarisation": {"perpendicular to the ab plane": 2.18, "along b": 2.27, "along a": 2.28}, "birefringence_at_long_wavelengths": 0.059, "birefringence_at_589_nm": 0.096, "abbe_number": 10, "onset_of_direct_absorption_at_1_per_μm_eV": 2.99, "onset_above_band_gap_eV": 0.43, "onset_of_direct_absorption_at_10_per_μm_eV": 3.22, "direct_absorption_at_589_nm_per_μm": 0, "efficiency_of_an_ideal_solar_cell_0.5_μm_thick_by_direct_absorption_percent": 4.2}, "ground_state": {"method": "r²SCAN+U", "program": "dft", "energy_above_hull_meV_per_atom": 13, "magnetic_order": "ferromagnetic", "kind_of_order_is_decided_in_this_method": false}, "notes_on_the_results": {"notes": ["Every transition is moved up by 0.77 eV, which makes the least direct gap 2.90 eV, as in HSE06. The band gap in HSE06 is 2.55 eV, and without phonons nothing is absorbed between the two.", "The transition across r²SCAN+U's least direct gap, at a point near k = (0.83, 0, 0.4), is weak: its Kane energy 2|p|²/m is 0.05 eV, as a mean over polarisations. The first transition at that point whose mean Kane energy is 1 eV or more lies 2.51 eV higher.", "Some polarisation reaches 1 per μm at 2.92 eV, and at 3.09 eV all of them do, a spread of 0.16 eV. The first polarisation lies along b and the last at 11° from c, 90° apart.", "Up to 10 eV, the mean ε₂, smoothed, has peaks of 4.8 at 4.3 eV, 7.1 at 5.6 eV, 3.5 at 7.9 eV and 3.4 at 8.9 eV.", "Sunlight (AM1.5G) offers 5.6 mA/cm² above the band gap of 2.55 eV, of which a film 500 nm thick on a mirror, with no reflection at its front, absorbs 2.0 by direct transitions. With only the radiative loss of a perfect absorber with that gap, a film's efficiency would be 4.2%. With so indirect a gap a real film also absorbs with a phonon's help, as silicon does, and could be far more efficient.", "The remaining notes are on the crystal's structure and ground state.", "The crystal's structure is within 0.1 Å of space group P-3m1.", "The crystal's relaxation began in space group P-3m1 with 12 atoms in the primitive cell, and didn't keep that symmetry.", "The magnetic order is undecided, since the lowest states are too close to rank with confidence.", "The gap depends on the order: in r²SCAN+U and on the same k-points, another state, with opposed spins and no net moment, has a gap that is 0.08 eV wider."]}, "run_times": {"this_property": ["HSE06 single point with band energies (12 atoms, 36 k-points, bands at 4 k-points, spin-polarised): 48 s on 16 vCPUs (AMD EPYC).", "r²SCAN+U single point with independent-particle optics, 2 runs (12 atoms, 240 k-points, spin-polarised): 45 s (1 k-point for the optics, 39 empty bands) and 8.3 min (59 empty bands) on 16 vCPUs (AMD EPYC).", "Together these used 2.6 vCPU-hours."]}}